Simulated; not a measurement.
{"formula": "La4PdTe3", "space_group": "P2/c", "property": "electric field gradients and quadrupole couplings", "method": {"name": "r²SCAN+rVV10", "program": "our DFT code", "known_error": "In our tests on 74 crystals, 83 quadrupole couplings of various elements lay typically 10% from the measured ones, and within 25% four times in five, though small ones can be far off."}, "notes": ["The gradients are for atoms at rest. Vzz is the tensor's principal value of largest size. A coupling is the size of eQVzz/h, for the isotope's tabulated quadrupole moment Q (Stone, IAEA, INDC(NDS)-0833, 2021). A site's number counts its element's sites in the structure's order.", "Spin–orbit coupling is left out, which can move the gradients at and beside Te. In our tests it moved some heavy elements' by next to nothing, and Bi's in Bi₂Se₃ by over half.", "The gradient at Pd is what is left of large parts that cancel. In our repeats of gradients over 0.3 × 10²¹ V/m² that passed our other checks, our DFT code's and VASP's sizes differed by over a quarter at 3 of 36 sites of Pd and 12 of 55 of Pt."], "caution": "Some of these results are doubtful; see the notes after them.", "structure": {"cell": {"a": 7.93, "b": 9.069, "c": 7.664, "beta": 108.94}, "sites": [["La", "4g", 0.2242, 0.1158, 0.0118], ["La", "4g", 0.2421, 0.3642, 0.4913], ["Pd", "2e", 0, 0.1242, 0.25], ["Te", "2e", 0, 0.6239, 0.25], ["Te", "2f", 0.5, 0.379, 0.25], ["Te", "2f", 0.5, 0.8749, 0.25]], "relaxed_in": "r²SCAN+rVV10", "starting_structure": "a calculated one from the Alexandria database"}, "values": {"sites": {"La1": {"Vzz_1e21_V_per_m2": 4.48, "asymmetry": 0.23, "Vzz_axis": "at 13° to its shortest bond (to Pd)", "isotope": "139La", "quadrupole_coupling_size_MHz": 22.3, "highest_NQR_line_MHz": 4.76}, "La2": {"Vzz_1e21_V_per_m2": -0.85, "asymmetry": 0.93, "Vzz_axis": "along its bonds to Pd and Te", "isotope": "139La", "quadrupole_coupling_size_MHz": 4.24, "highest_NQR_line_MHz": 0.824}, "Pd": {"Vzz_1e21_V_per_m2": 12.7, "asymmetry": 0.06, "isotope": "105Pd", "quadrupole_coupling_size_MHz": 203, "highest_NQR_line_MHz": 60.8}, "Te1": {"Vzz_1e21_V_per_m2": 1.36, "asymmetry": 0.65}, "Te2": {"Vzz_1e21_V_per_m2": -6.81, "asymmetry": 0.03}, "Te3": {"Vzz_1e21_V_per_m2": 7.6, "asymmetry": 0.21}}}, "ground_state": {"method": "r²SCAN+rVV10", "program": "our DFT code", "energy_above_hull_meV_per_atom": 46, "magnetic_order": "none"}, "notes_on_the_results": {"notes": ["At Pd, Te1, Te2 and Te3, a coarser mesh of k-points may change the gradient by up to a quarter, or by 0.04 × 10²¹ V/m² where it is small.", "Where the asymmetry is near 1, Vzz's sign and axis say little."]}, "run_times": {"this_property": ["Our DFT code, r²SCAN+rVV10 single point with electric field gradients, 2 runs (16 atoms): 33 s (392 k-points) and 46 s (180 k-points) on 16 vCPUs."]}}